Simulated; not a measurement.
{"formula": "P2TeS6", "space_group": "R3", "property": "point defect", "of": {"defect": "interstitial H"}, "method": {"name": "r²SCAN+rVV10 supercell at one k-point, searched from several starting structures in PBEsol, corrected for its size, and set against HSE06's band edges", "program": "VASP 6.6.1, with our DFT code for the band edges and the permittivity, and pydefect 0.10.1 for the correction"}, "notes": ["Charges from +3 to −1 were calculated, in a supercell of 54 atoms whose images lie 11.4 Å apart. There, at one mean-value k-point, away from Γ, VASP relaxed 22 defect structures with PBEsol, and then, with r²SCAN+rVV10, the best at each charge that the defect held. A relaxation stops, often at its first step in the second functional, once it is predicted to gain under 4 meV more in the first or 8 meV in the second, and that gain is counted. One that runs out of steps may have up to 50 meV left. The size correction (after Kumagai and Oba) uses a static permittivity of 6 to 32 by axis.", "H₂ is taken as no richer than at 1000 K and 1 bar, and all else is at 0 K. Steam and hydrogen's other gaseous compounds are counted only as solids at 0 K, so in a crystal that hydrogen reduces easily the true formation energy is higher.", "Only its likeliest places were calculated, so a lower one may have been missed. Only the nearest neighbours are listed, so longer bonds may be left out.", "The remaining notes are on the crystal's structure and ground state.", "The gap in r²SCAN+rVV10 is typically 20 to 30% too narrow, by our tests.", "With spin–orbit coupling a gap in r²SCAN+rVV10 is usually too narrow, so it needn't be nearer the real one than the gap without."], "caution": "Some of these results are doubtful; see the notes after them.", "values": {"host_band_gap_eV": 1.99, "stable_charges": [1, -1], "further_charges_may_be_stable": true, "transition_levels": [{"charges": "+1/-1", "above_valence_band_eV": 1.13, "below_conduction_band_eV": 0.86}], "formation_energy_with_fermi_level_at_valence_band_top_eV": {"+3": 0.79, "+1": 0.03, "-1": 2.3}, "formation_energy_with_fermi_level_in_mid_gap_eV": 1.03, "growth_for_these_energies": {"favours_the_defect": "most", "chemical_potentials_from_elements_at_0_K_eV": {"H": -0.71}, "in_equilibrium_with": ["H₂ gas at 1000 K and 1 bar"]}}, "structure": {"cell": {"a": 6.141, "c": 19.541}, "sites": [["P", "3a", 0, 0, 0], ["P", "3a", 0, 0, 0.1136], ["Te", "3a", 0, 0, 0.3896], ["S", "9b", 0, 0.6828, 0.1427], ["S", "9b", -0.0084, 0.3126, 0.9712]], "relaxed_in": "r²SCAN+rVV10", "starting_structure": "a guess, made by putting other elements into another crystal's structure, and relaxing or resizing it with learned potentials"}, "ground_state": {"method": "r²SCAN+rVV10", "program": "our DFT code", "energy_above_hull_meV_per_atom": 0, "magnetic_order": "none"}, "notes_on_the_results": {"notes": ["Aligned by the mean electrostatic potential, HSE06's valence-band top lies 0.21 eV below r²SCAN+rVV10's, and its conduction-band bottom 0.17 eV above r²SCAN+rVV10's, whose gap is 1.62 eV with the supercell's settings. These values leave out spin–orbit coupling, which narrows the ground state's gap by 0.17 eV. Unless it is said below, a deep level stays put while those edges move, so its depth changes by that edge's shift.", "The level (+1/−1) takes more than one electron at once, but there the charge 0 lies 0.00 eV higher with its electron self-trapped (and its self-interaction taken out), so near that a negative U isn't shown.", "At a charge of +1, it has 1 S at 1.36 Å. At a charge of −1, it has 1 S at 1.38 Å, and one S atom has moved 0.8 Å off its site.", "At a charge of +3 it or the atoms near it can rearrange, but the best such structure that was found misses being stable by 0.76 eV where it comes nearest: it has 1 S at 1.38 Å, and 3 S atoms have moved 0.7 to 0.9 Å off their sites.", "The following capture's numbers are only for information, and aren't settled, since one of its two states is never stable. At a charge of 0 the defect can capture a hole from the valence-band top, which frees 1.13 eV. The atoms then move, by 4.7 amu^½ Å in mass-weighted distance, and give 0.76 eV to phonons, so the emission peaks at 0.38 eV. Of that relaxation, 0.16 eV is the correction for the cell's size, mostly for the ions' polarisation beyond it. The motion and its forces are only those within the cell. By the forces that set off that motion, the phonons' mean energy is 25 meV, and so the Huang–Rhys factor is 31. That makes the band 0.32 eV wide at half its height in the cold, and 0.48 eV at 300 K. The two states' parabolas cross 0.05 eV up, which is the classical barrier to capture without light. Any error in HSE06's gap passes into these energies. This capture is at the level (+1/0), 1.13 eV above the valence-band top and 0.86 eV below the conduction-band bottom. That isn't among the levels above, since the state at a charge of 0 misses being stable by 0.00 eV where it comes nearest. In that state the electron traps itself. 41% of its orbital is on one Te, with 33% in all on two S nearby. The Te's 6 bonds to S, of 2.50 to 3.01 Å, change by between −0.03 and +0.47 Å.", "H is bonded at −1 as it is at +1, so it isn't a hydride there, and the two electrons are on the host.", "With the Fermi level at the valence-band top, the formation energy is 1.17 eV at a charge of 0. By these runs that charge is never stable."], "on_the_method": {"known_error": "This sort of defect wasn't checked systematically, but donors' levels deeper than 0.1 eV were 0.4 eV from measured ones on average, and anion vacancies' 0.6 eV; formation energies were 0.5 eV off for Schottky and Frenkel pairs, nearly all in halides, and a like calculation of neutral oxygen vacancies was 0.8 eV off."}}, "run_times": {"this_property": ["Our DFT code, r²SCAN single point, 2 runs (9 atoms): 8 s (4×4×4 k-mesh) and 14 s (200 k-points) on 4 vCPUs (AMD EPYC).", "Our DFT code, r²SCAN single point with band energies, 3 runs (9 atoms, 4×4×4 k-mesh): from 30 s (bands at 30 k-points) to 37 s (bands at 49 k-points) on 4 vCPUs (Intel Xeon), summing to 1.7 min.", "Our DFT code, HSE06 single point with band energies (9 atoms, 4×4×4 k-mesh, bands at 3 k-points): 92 s on 16 vCPUs (AMD EPYC).", "Our DFT code, r²SCAN single point with band energies (9 atoms, 98 k-points, bands at 4 k-points): 6 s on 4 vCPUs (AMD EPYC).", "Our DFT code, r²SCAN DFPT Γ-point phonons, permittivity and Born charges with their ground state (9 atoms, 81 k-points, further k-points of its own for the field's response): 22 s on 16 vCPUs (AMD EPYC).", "pydefect, finite-size charge corrections, 38 runs: 2 to 3 s each on 4 vCPUs, summing to 99 s.", "Its runs, timed or not, include those on the perfect crystal, and any on an element, but not those behind its hull of competing phases."]}}